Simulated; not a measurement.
{"formula": "CaFeZrNbO7", "space_group": "C2/c", "property": "orbital make-up of the electronic states", "method": {"name": "r²SCAN+U (U = 2.5 eV on Fe), with Löwdin's projections of the states", "program": "our DFT code", "known_error": "In our tests on eleven compounds of Cr to Ni, VASP's U, which acts on other orbitals than our DFT code's, gave the d states 1 to 9 points more of the valence edge, in one made the lowest empty state another band's, and moved the d states' centre up by up to 0.4 eV and the anion's p down by up to 0.6 in the five where those were compared, while another choice of orbitals often changes a share by 10 to 60% of itself."}, "notes": ["Our DFT code projects the states on free atoms' orbitals, made orthogonal by Löwdin's method, and our own script averages over energy, so counts and shares are approximate.", "A shell's centre is the mean energy of the middle 80% of its filled states, over all its element's atoms, and its marks are the means around their 10% and 90% points. Its count includes its share of the bonds, so a formally empty shell has one too.", "What a shell has below the lowest energy that is counted, as in the 2s bands of N, O and F, is left out, so its count can be short.", "Energies are from the valence-band top, and states are counted down to −12 eV. A shell may have gaps between its marks, so its centre is a mean and needn't be a level. Weight in a distant band can pull a mark far out, and the centre too.", "The U lowers the filled states of the shell that it acts on and raises the empty ones, so these figures depend on its size.", "The shares of the highest filled and the lowest empty state are means over any states that are degenerate with them. Those within 0.3 eV can differ, since a flatter band nearby can outweigh that state.", "The rest of the states lies in shells that aren't named, such as most elements' outer s, or in no orbital, as between the atoms. Most metals' empty p shells aren't projected on, so their neighbours' counts and shares take in part of that weight.", "The empty d shell of Ca is projected on for the shares, and not for the counts.", "The d shell of Ca is wide enough to take in part of the neighbours' states, so its weight in the filled states can be too high.", "The remaining notes are on the crystal's structure and ground state.", "In our tests on oxides, the gap in r²SCAN with a U missed measured ones by 0.5 eV on average, and was about as often too wide as too narrow.", "r²SCAN+U can choose the wrong magnetic order, or give one to a crystal that really has none."], "values": {"filled_shells": {"Fe 3d": {"electrons_per_atom": 5.6, "centre_eV": -5.74, "lower_mark_eV": -6.8, "upper_mark_eV": -1.9}, "Zr 4d": {"electrons_per_atom": 1.7, "centre_eV": -3.47, "lower_mark_eV": -5.1, "upper_mark_eV": -1.8}, "Nb 4d": {"electrons_per_atom": 2.5, "centre_eV": -4.31, "lower_mark_eV": -5.6, "upper_mark_eV": -2.2}, "O 2p": {"electrons_per_atom": 5.0, "centre_eV": -2.71, "lower_mark_eV": -5.0, "upper_mark_eV": -1.1}}, "shares_within_0.3_eV_of_the_valence_band_top_percent": {"O 2p": 74, "Fe 3d": 17, "Zr 4d": 3, "Nb 4d": 1, "the rest": 4}, "shares_within_0.3_eV_of_the_conduction_band_bottom_percent": {"Fe 3d": 80, "O 2p": 8, "Nb 4d": 7, "Zr 4d": 2, "Ca 3d": 1, "the rest": 2}, "shares_of_the_highest_filled_state_percent": {"O 2p": 75, "Fe 3d": 17, "Zr 4d": 3, "Nb 4d": 1, "the rest": 4}, "shares_of_the_lowest_empty_state_percent": {"Fe 3d": 65, "Nb 4d": 17, "O 2p": 10, "Zr 4d": 4, "Ca 3d": 2, "the rest": 2}}, "structure": {"cell": {"a": 12.638, "b": 7.423, "c": 11.466, "beta": 100.64}, "sites": [["Ca", "8f", 0.1239, 0.1228, 0.0012], ["Fe", "4e", 0, 0.0451, 0.25], ["Fe", "4e", 0, 0.6331, 0.25], ["Zr", "8f", 0.1126, 0.3758, 0.473], ["Nb", "8f", 0.2461, 0.3671, 0.2453], ["O", "8f", 0.0027, 0.3786, 0.9227], ["O", "8f", 0.0294, 0.1378, 0.403], ["O", "8f", 0.103, 0.1567, 0.7817], ["O", "8f", 0.113, 0.4461, 0.2923], ["O", "8f", 0.1994, 0.1284, 0.2114], ["O", "8f", 0.2067, 0.422, 0.0712], ["O", "8f", 0.2077, 0.1811, 0.5848]], "relaxed_in": "r²SCAN+U (U = 2.5 eV on Fe)", "starting_structure": "a calculated one from the Materials Project"}, "ground_state": {"method": "r²SCAN+U", "program": "our DFT code", "energy_above_hull_meV_per_atom": 12, "magnetic_order": "antiferromagnetic"}, "notes_on_the_results": {"notes": ["The remaining notes are on the crystal's structure and ground state.", "The crystal's relaxation began in space group P-1 with 44 atoms in the primitive cell, and ended within 0.03 Å of the higher symmetry of space group C2/c."]}, "run_times": {"this_property": ["Our DFT code, r²SCAN+U single point with density of states (88 atoms, 36 k-points, 200-point k-mesh for the density of states, spin-polarised): 38 min on 16 vCPUs (AMD EPYC).", "Our DFT code, r²SCAN+U single point with density of states (88 atoms, 36 k-points, 200-point k-mesh for the density of states, spin-polarised): 18 min on 32 vCPUs (AMD EPYC).", "Together these used 20 vCPU-hours.", "Of these, the runs added for the analysis of the shells (methods run: r²SCAN+U) used 10 vCPU-hours.", "Of these, the runs added for the analysis of the band edges (methods run: r²SCAN+U) used 9.6 vCPU-hours.", "A calculation may also rest on runs that weren't added for it."]}}